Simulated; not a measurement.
{"formula": "CeMgZn2", "space_group": "Fm-3m", "property": "optical response and colour of a metal", "method": {"name": "r²SCAN", "program": "dft", "known_error": "In our tests on 21 metals, its reflectance near 633 nm missed the measured one by 4 percentage points in the median, but by 19 to 28 in copper, TiN and AuAl₂, and in an earlier test by 38 in VN."}, "notes": ["The spectrum is that of independent particles, without local fields or spin–orbit coupling. The free electrons' damping isn't calculated, but taken as 0.1 eV. The transitions between bands are smeared by 0.1 eV, and their lifetimes, which would smooth peaks and dips, are left out.", "A reflectance is a flat surface's at normal incidence, and the colour is that of its mirror reflection in daylight. They and ε are means over polarisations. The film is free-standing and has that mean ε, and the sunlight is AM1.5G. The sphere is far smaller than the wavelength, and a value for a range is a mean over photon energy. The dip is the lowest clear local minimum from 390 to 750 nm, and its place is only rough.", "The lowest plasmon is taken as the first energy at which ε₁ rises through zero with an ε₂ under 2, or under 5 if that zero is sharp. The strongest peak of energy loss can lie far higher. Over 8 eV ε₁ often grazes zero, so the plasmon can be many eV wide, and another zero could have counted. Its energy hasn't been tested against measurement.", "The remaining notes are on the crystal's structure and ground state.", "r²SCAN leaves the 4f electron of trivalent Ce at the Fermi level, which can make an insulator a metal. A partly filled 4f shell has several states in r²SCAN, and a calculation can end in one that is up to 0.1 eV per atom above the lowest.", "r²SCAN can give a metal moments that are too large, or that the real one lacks, and can choose the wrong order."], "caution": "Some of these results are doubtful; see the notes after them.", "values": {"unscreened_plasma_energy_of_free_electrons_eV": 4.42, "lowest_plasmon_eV": 12.6, "interband_onset_eV": null, "reflectance_percent": {"450 nm": 44, "550 nm": 55, "633 nm": 63, "650 nm": 64}, "permittivity_at_633_nm": {"ε1": -8.8, "ε2": 16}, "dip_in_reflectance": {"wavelength_nm": 460, "reflectance_percent": 44}, "interband_ε2": {"0.5 eV": 24, "0.75 eV": 19, "1 eV": 29, "1.25 eV": 41, "1.5 eV": 39, "2 eV": 15, "3 eV": 14, "5 eV": 5.7}, "plasmonic_quality_−ε1/ε2_at_633_nm": 0.54, "colour_CIELAB": {"L*": 79, "a*": 5, "b*": 11, "C*": 12}, "sunlight_absorbed_by_an_opaque_piece_percent": 40, "daylight_through_a_10_nm_film_percent": 33, "width_of_hyperbolic_range_eV": null, "absorption_of_a_small_sphere_in_water_um2_per_um3": {"400 to 700 nm": 19, "700 to 1350 nm": 3.9}, "mean_interband_ε2_from_800_to_2500_nm": 31}, "structure": {"cell": {"a": 6.962}, "sites": [["Ce", "4a", 0, 0, 0], ["Mg", "4b", 0.5, 0.5, 0.5], ["Zn", "8c", 0.25, 0.25, 0.25]], "relaxed_in": "r²SCAN", "starting_structure": "a measured one from the Crystallography Open Database"}, "ground_state": {"method": "r²SCAN", "program": "dft", "energy_above_hull_meV_per_atom": 0, "magnetic_order": "ferromagnetic", "kind_of_order_is_decided_in_this_method": false}, "notes_on_the_results": {"notes": ["The free electrons' plasma energy is 4.42 eV (4.5 along a, 4.5 along b and 4.3 along c). The mean ε₁ first rises through zero at 0.79 eV, but with an ε₂ of 23 that is too damped to count as a plasmon. The lowest zero that is sharp, or has little loss, is the plasmon at 12.60 eV.", "Up to 8 eV, the mean ε₂ of the transitions between bands has local peaks of 46 at 1.4 eV, 14 at 3.0 eV and 13 at 3.9 eV. It is already over 1 at 0.3 eV, the lowest energy that is looked at, so no onset is given. A clear window, in which it stays under 1 just above the plasmon, is looked for only where the plasmon lies under 5 eV.", "Between 0.5 and 5 eV, a small sphere of it in water absorbs with its most prominent peak at 3.52 eV, where its cross-section for each volume is 43 μm² per μm³ and ε is −1.6 + 8.2i for the polarisation that absorbs most. By 5 eV that cross-section has risen further, to 93. The sphere's plasmon needs ε₁ near −3.5 and a small ε₂.", "From 2.63 eV to 2.71 eV, ε₁ is negative for one polarisation and positive for another. But to count as hyperbolic it has to be larger in size than ε₂ in both, and no such range is 0.05 eV wide. Within that stretch it comes nearest at 2.67 eV, where ε is −0.33 + 11i along c and 0.32 + 12i along b.", "These are the figures of the magnetic order that is given, and can change much with that order. The plasma energy and colour can be far off if the moments are false. Correlation, which makes the electrons of a narrow f band heavier, is left out, so the real plasma energies are probably lower. Its magnetic order, with its orbitals, has less symmetry than the structure, and so adds to any difference between polarisations. Domains, or warmth, would average that part out. r²SCAN misplaces the f levels of Ce, so the transitions from or to them are unreliable.", "The order of its spins splits polarisations that the structure makes alike, so its contrast between polarisations and any hyperbolic range may owe something to that order, and aren't given as values.", "The remaining notes are on the crystal's structure and ground state.", "The magnetic order is undecided, since an order that lay near or below parallel spins in rougher runs has no final run on this structure."]}, "run_times": {"this_property": ["r²SCAN single point with independent-particle optics (4 atoms, 14×14×14 k-mesh, 37 empty bands, spin-polarised): 13 min on 4 vCPUs (AMD EPYC)."]}}